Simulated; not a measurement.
{"layers_of": "MoCp", "formula": "MoC5H5", "series": "Only the coverage changes.", "abbreviations": {"Cp": "cyclopentadienyl, C5H5"}, "face": "hexagonal MoSi₂(10-11)", "about": "Part of a network of reactions for the thermal atomic layer deposition of MoSi2 on itself. The slab was cut from the crystal at rev-vdW-DF2's lattice (a = 4.612, c = 6.600 Å), and is 6.8 Å thick, with its lowest 45% of atoms held and Si outermost. In rev-vdW-DF2 it had the lowest surface energy, by only 0.7%, of 24 endings of 6 low-index faces that aren't polar, each in its smallest cell, at chemical potentials midway between those of the film's equilibria with its two neighbouring solids. In rev-vdW-DF2's tests of this slab with Cl, CO and an adatom, a finer k-mesh than the energies' moved an energy of adsorption by up to 0.02 eV (1.5%), a wider cell (where the site was the same) by 0.02 eV (1.3%), and more held layers by 0.03 eV (2.0%), where the percentages are of those energies' mean size. The solid MoSi2 of a cycle's reactions is the usual form, against which this one's static energy is +0.028 eV an atom in rev-vdW-DF2. The film is taken to be this form of the crystal, though it may grow in another, or be amorphous.", "method": "Plane-wave PAW DFT in our DFT code. rev-vdW-DF2 made the structures and vibrations, from starts that learned potentials proposed, and r²SCAN+rVV10, optB88-vdW and RPBE are single points on those structures. optB88-vdW is close kin to rev-vdW-DF2, so their agreement shows little. RPBE has no dispersion, so it binds large fragments too weakly, to the slab and to each other. A star marks what is adsorbed. Energies are electronic, with no zero-point energy unless they say so. PET-MAD ran with D3 dispersion. The slab is Mo30Si70, with its lowest 45 atoms held, in a cell of 1.78 nm² by 27.5 Å, with a dipole correction. Its k-mesh is 2×2 shifted for structures and 2×2 shifted for energies, which are extrapolated from a Gaussian smearing of 0.2 eV. Each energy had a search for lower electronic states. rev-vdW-DF2's also tested for a magnet, and the other methods have spin only where it found one. Each layer is the lowest that was found with every copy whole and touching the slab, and with no atom of the slab over about 1.8 Å from its site. It has to repeat with the cell, so an order that doesn't fit is missed. Copies may not come within bonding distance, of about 1.25 single bonds, except by metal, Si or B atoms, or as bare P. Nothing here tests a layer against breaking up, or against a compound of the film. The cell holds only a few copies, and some counts can't pack evenly in it. So where the binding jumps, and by how much, depends on the cell as well as on the ligand. ", "known_errors": ["Against 9 binding energies of H, O and small molecules on Ru, Rh and Ir, derived from measurements, the mean absolute error was 0.33 eV (29% of the mean size) in rev-vdW-DF2, 0.49 (43%) in r²SCAN+rVV10, 0.33 (29%) in optB88-vdW and 0.29 (25%) in RPBE. In rev-vdW-DF2, all of them were too strong. RPBE's error is mostly that of NH₃ and two alkanes, which it binds too weakly or not at all. In rev-vdW-DF2, 7 differences between them of over 0.2 eV (0.61 on average) were 25% off, and 100% had the right sign. So rev-vdW-DF2 missed our pass mark (0.2 eV and 25%, with differences under 50% off and 85% right in sign). Trends between faces are barely tested. No measured case had a halogen, a precursor or a large ligand, or was on Mo or a compound.", "Against the 7 densest layers seen in vacuum on Ru and Rh, the mean absolute error was 0.10 of a layer (17% of the mean size) in rev-vdW-DF2, 0.14 (23%) in r²SCAN+rVV10, 0.10 (17%) in optB88-vdW and 0.08 (14%) in RPBE. Ours end where one more molecule binds by under 30 kT, partly at assumed temperatures, and Cl's and Br's were 56% and 31% too dense in rev-vdW-DF2, though slow sticking may limit the measured ones. Against 2 measured falls of binding with coverage on Ru, the mean absolute error was 0.18 eV (41% of the mean size) in rev-vdW-DF2, 0.15 (34%) in r²SCAN+rVV10, 0.18 (40%) in optB88-vdW and 0.07 (16%) in RPBE. So rev-vdW-DF2 met our pass mark (20% in the layers, and 0.2 eV and 50% in the falls). No measured case was of a large ligand, or on Mo or a compound.", "For 42 random fragments and faces, a search twice as long from another seed differed by 0.010 eV a copy on average over 216 counts (4% of their mean change with coverage), and 0.24 at worst, where no atom of the slab had moved by over 0.8 Å. Where one had, it was 0.037 eV a copy on average over 69 counts (11% of their mean change with coverage), and 0.23 at worst.", "In 54 random cases with no spin in the narrower cells, VASP's r²SCAN+rVV10 gave the changes in a copy's mean energy with coverage within 0.011 eV of this program's on average (2.4% of their mean size), and 0.05 eV at worst."], "search": "At each count the learned potential PET-MAD began 80 to 112 relaxations, of ordered and random arrangements and of changes to the lowest. Another learned potential also ranked the lowest, with short anneals. DFT relaxed up to 7 of each count, and a lower one may exist.", "reaction": "Mo(solid) + 5 CH4(g) → Mo(Cp)* + 7.5 H2(g)", "how_to_read": "A further copy's energy is the mean for those added since the row before. Structures have z from the clean slab's highest atom, and leave out H. Distances between copies leave out H.", "clean_face_in_rev-vdW-DF2": {"sides_Å": [[13.87, 0.0], [-5.29, 12.82]], "repeats_of_its_smallest_cell": 5, "work_function_eV": 5.08, "highest_atoms_Å": "Si 0.94 11.81 -2.24; Si 2.40 1.55 -2.24; Si 4.78 9.24 -2.24; Si 8.61 6.68 -2.24; Si -1.43 4.11 -2.24; Mo -0.49 9.65 -2.36; Mo -4.32 12.22 -2.36; Mo 3.34 7.09 -2.36; Mo 7.18 4.52 -2.36; Mo 11.01 1.96 -2.36; Mo 6.53 1.48 -1.66; Mo 2.70 4.04 -1.66; Mo 5.07 11.74 -1.66; Mo 8.91 9.17 -1.66; Mo -1.13 6.61 -1.66; Mo 2.44 9.90 -1.22; Mo -1.39 12.47 -1.22; Mo 6.28 7.34 -1.22; Mo 10.11 4.78 -1.22; Mo 0.07 2.21 -1.22; Si 8.73 2.70 -1.00; Si 4.89 5.26 -1.00; Si 12.56 0.13 -1.00; Si -2.77 10.39 -1.00; Si 1.06 7.83 -1.00; Si 2.75 12.37 -0.60; Si 4.20 2.11 -0.60; Si 6.58 9.81 -0.60; Si 10.41 7.24 -0.60; Si 0.37 4.68 -0.60; Si 6.42 3.56 0.00; Si 2.58 6.12 0.00; Si 10.25 0.99 0.00; Si 8.79 11.25 0.00; Si -1.25 8.68 0.00; Si 0.20 10.64 -0.01; Si 1.66 0.38 -0.01; Si 4.04 8.08 -0.01; Si 7.87 5.51 -0.01; Si 11.70 2.95 -0.01"}, "layers": [{"copies": 1, "per_nm²": 0.6, "each_further_copy_eV": {"rev-vdW-DF2": 4.26, "r²SCAN+rVV10": 4.78, "optB88-vdW": 4.26, "RPBE": 5.42, "range": "1.16 eV, 25% of their mean size (0.52 eV without RPBE)", "signs": "agree"}, "in_rev-vdW-DF2": {"copies_by_their_bonds": {"Mo to 1 Mo and 4 Si": 1}, "bonds_to_the_slab_Å": {"Mo–Mo": "2.74", "Mo–Si": "2.44 to 2.63"}, "mean_bader_charge_e": 0.33, "work_function_eV": 4.58, "largest_move_of_a_slab_atom_Å": 0.2, "structure_Å": "Mo -3.80 9.14 0.88; C -4.32 10.04 2.99; C -4.80 8.70 2.94; C -3.68 7.82 2.81; C -2.50 8.63 2.78; C -2.90 10.00 2.87"}}, {"copies": 2, "per_nm²": 1.1, "each_further_copy_eV": {"rev-vdW-DF2": 4.36, "r²SCAN+rVV10": 4.88, "optB88-vdW": 4.37, "RPBE": 5.58, "range": "1.22 eV, 25% of their mean size (0.52 eV without RPBE)", "signs": "agree"}, "mean_of_all_copies_eV": {"rev-vdW-DF2": 4.31, "r²SCAN+rVV10": 4.83, "optB88-vdW": 4.31, "RPBE": 5.5}, "in_rev-vdW-DF2": {"copies_by_their_bonds": {"Mo to 1 Mo and 4 Si": 2}, "bonds_to_the_slab_Å": {"Mo–Mo": "2.73 to 3.07", "Mo–Si": "2.44 to 2.63"}, "to_the_nearest_other_copy_Å": "5.20", "mean_bader_charge_e": 0.3, "work_function_eV": 4.24, "largest_move_of_a_slab_atom_Å": 0.22, "structure_Å": "Mo 6.23 11.71 0.88; C 7.53 11.25 2.79; C 7.06 12.60 2.88; C 5.63 12.55 2.98; C 5.23 11.18 2.91; C 6.41 10.37 2.79; Mo 4.10 4.05 1.00; C 3.61 2.30 2.47; C 4.63 3.11 3.05; C 4.09 4.41 3.28; C 2.72 4.40 2.87; C 2.43 3.11 2.34"}}, {"copies": 3, "per_nm²": 1.7, "each_further_copy_eV": {"rev-vdW-DF2": 4.39, "r²SCAN+rVV10": 4.91, "optB88-vdW": 4.37, "RPBE": 5.79, "range": "1.42 eV, 29% of their mean size (0.54 eV without RPBE)", "signs": "agree"}, "mean_of_all_copies_eV": {"rev-vdW-DF2": 4.34, "r²SCAN+rVV10": 4.86, "optB88-vdW": 4.33, "RPBE": 5.6}, "in_rev-vdW-DF2": {"copies_by_their_bonds": {"Mo to 1 Mo and 4 Si": 3}, "bonds_to_the_slab_Å": {"Mo–Mo": "2.75 to 3.08", "Mo–Si": "2.44 to 2.62"}, "to_the_nearest_other_copy_Å": "3.47 to 5.43", "mean_bader_charge_e": 0.25, "work_function_eV": 4.06, "largest_move_of_a_slab_atom_Å": 0.24, "structure_Å": "Mo 10.34 9.20 1.00; C 8.68 8.24 2.35; C 9.87 7.45 2.47; C 10.89 8.26 3.05; C 10.33 9.56 3.29; C 8.96 9.54 2.88; Mo 7.77 1.43 0.90; C 7.67 2.40 3.04; C 6.93 1.17 3.05; C 7.85 0.10 2.82; C 9.15 0.67 2.67; C 9.03 2.10 2.79; Mo 3.97 4.08 1.01; C 4.29 3.41 3.21; C 3.66 4.69 3.22; C 2.35 4.54 2.67; C 2.20 3.18 2.27; C 3.40 2.48 2.61"}}, {"copies": 4, "per_nm²": 2.2, "each_further_copy_eV": {"rev-vdW-DF2": 4.73, "r²SCAN+rVV10": 5.4, "optB88-vdW": 4.64, "RPBE": 6.37, "range": "1.73 eV, 33% of their mean size (0.76 eV without RPBE)", "signs": "agree"}, "mean_of_all_copies_eV": {"rev-vdW-DF2": 4.43, "r²SCAN+rVV10": 4.99, "optB88-vdW": 4.41, "RPBE": 5.79}, "in_rev-vdW-DF2": {"copies_by_their_bonds": {"Mo to 1 Mo and 4 Si": 3, "Mo to 2 Mo and 3 Si": 1}, "bonds_to_the_slab_Å": {"Mo–Mo": "2.65 to 3.19", "Mo–Si": "2.43 to 2.87"}, "to_the_nearest_other_copy_Å": "3.23 to 3.76", "mean_bader_charge_e": 0.22, "work_function_eV": 3.98, "largest_move_of_a_slab_atom_Å": 0.31, "structure_Å": "Mo 6.26 11.78 0.99; C 5.60 10.37 2.77; C 6.52 11.33 3.29; C 5.94 12.63 3.15; C 4.64 12.47 2.58; C 4.44 11.08 2.32; Mo 10.04 9.09 0.88; C 11.05 9.35 3.03; C 9.81 10.03 3.04; C 8.77 9.07 2.80; C 9.37 7.79 2.68; C 10.78 7.96 2.79; Mo 0.17 6.54 0.93; C -0.42 5.88 3.10; C 0.04 7.23 3.19; C 1.41 7.26 2.81; C 1.80 5.91 2.53; C 0.67 5.06 2.70; Mo 5.88 1.23 0.81; C 5.52 2.27 2.86; C 4.36 1.51 2.57; C 4.72 0.13 2.54; C 6.12 0.04 2.81; C 6.62 1.36 3.01"}}, {"copies": 5, "per_nm²": 2.8, "each_further_copy_eV": {"rev-vdW-DF2": 4.57, "r²SCAN+rVV10": 5.04, "optB88-vdW": 4.54, "RPBE": 6.38, "range": "1.84 eV, 36% of their mean size (0.50 eV without RPBE)", "signs": "agree"}, "mean_of_all_copies_eV": {"rev-vdW-DF2": 4.46, "r²SCAN+rVV10": 5.0, "optB88-vdW": 4.44, "RPBE": 5.91}, "in_rev-vdW-DF2": {"copies_by_their_bonds": {"Mo to 1 Mo and 4 Si": 4, "Mo to 2 Mo and 3 Si": 1}, "bonds_to_the_slab_Å": {"Mo–Mo": "2.64 to 3.27", "Mo–Si": "2.46 to 2.88"}, "to_the_nearest_other_copy_Å": "2.65 to 3.52", "contacts_of_bonding_length_between_copies": {"Mo–Mo": 1}, "mean_bader_charge_e": 0.22, "work_function_eV": 3.79, "moment_of_the_cell_μB": 0.61, "largest_move_of_a_slab_atom_Å": 0.33, "structure_Å": "Mo 6.25 11.76 1.13; C 5.33 9.99 2.45; C 6.15 10.78 3.31; C 5.57 12.08 3.39; C 4.40 12.09 2.58; C 4.25 10.80 2.01; Mo -0.48 0.83 1.27; C -0.36 2.75 2.65; C -1.11 1.75 3.34; C -0.25 0.65 3.61; C 1.03 0.95 3.06; C 0.96 2.26 2.47; Mo 10.25 9.16 1.05; C 10.64 9.29 3.35; C 9.34 9.81 3.07; C 8.54 8.73 2.56; C 9.35 7.56 2.52; C 10.64 7.91 2.99; Mo 0.24 6.64 1.00; C -0.17 6.39 3.31; C 0.02 7.78 3.03; C 1.37 7.95 2.59; C 2.00 6.67 2.64; C 1.05 5.71 3.06; Mo 5.96 1.24 0.81; C 5.74 2.28 2.88; C 4.54 1.55 2.64; C 4.86 0.16 2.59; C 6.27 0.03 2.80; C 6.81 1.34 2.97"}}, {"copies": 6, "per_nm²": 3.4, "mean_of_all_copies_eV": {"rev-vdW-DF2": 4.45, "r²SCAN+rVV10": 4.96, "optB88-vdW": 4.44, "RPBE": 6.03}, "in_rev-vdW-DF2": {"copies_by_their_bonds": {"Mo to 1 Mo and 4 Si": 3, "Mo to 2 Mo and 3 Si": 1, "Mo to 3 Mo and 3 Si": 1, "Mo to 1 Mo and 5 Si": 1}, "bonds_to_the_slab_Å": {"Mo–Mo": "2.82 to 3.45", "Mo–Si": "2.32 to 2.84"}, "to_the_nearest_other_copy_Å": "2.64 to 3.29", "contacts_of_bonding_length_between_copies": {"Mo–Mo": 1}, "mean_bader_charge_e": 0.16, "work_function_eV": 3.69, "largest_move_of_a_slab_atom_Å": 1.57, "structure_Å": "Mo 6.18 5.38 0.93; C 5.73 3.99 2.82; C 6.88 4.76 3.15; C 6.49 6.13 3.19; C 5.11 6.20 2.87; C 4.63 4.87 2.64; Mo -3.70 9.09 1.01; C -3.27 9.28 3.31; C -4.54 9.85 3.03; C -5.39 8.81 2.53; C -4.64 7.60 2.51; C -3.34 7.89 2.98; Mo 6.28 11.78 1.14; C 5.37 10.03 2.47; C 6.19 10.82 3.34; C 5.62 12.11 3.42; C 4.46 12.14 2.60; C 4.30 10.85 2.02; Mo 0.67 11.71 0.44; C -0.32 13.25 1.98; C -1.02 12.02 2.07; C -0.09 11.04 2.53; C 1.18 11.67 2.69; C 1.04 13.04 2.34; Mo -0.41 0.79 1.27; C -0.24 2.69 2.63; C -1.02 1.72 3.33; C -0.18 0.61 3.63; C 1.10 0.87 3.08; C 1.07 2.17 2.48; Mo 0.41 6.88 1.12; C -0.43 6.10 3.15; C -0.27 7.51 3.27; C 1.11 7.83 3.16; C 1.82 6.62 3.00; C 0.89 5.55 2.99"}}, {"copies": 7, "per_nm²": 3.9, "mean_of_all_copies_eV": {"rev-vdW-DF2": 4.72, "r²SCAN+rVV10": 5.23, "optB88-vdW": 4.69, "RPBE": 6.4}, "in_rev-vdW-DF2": {"copies_by_their_bonds": {"Mo to 1 Mo and 4 Si": 4, "Mo to 2 Mo and 4 Si": 2, "Mo to 2 Mo and 3 Si": 1}, "bonds_to_the_slab_Å": {"Mo–Mo": "2.74 to 3.42", "Mo–Si": "2.32 to 3.07"}, "to_the_nearest_other_copy_Å": "2.68 to 3.11", "contacts_of_bonding_length_between_copies": {"Mo–Mo": 1}, "mean_bader_charge_e": 0.12, "work_function_eV": 3.73, "moment_of_the_cell_μB": 0.55, "largest_move_of_a_slab_atom_Å": 0.9, "structure_Å": "Mo 5.82 0.42 0.90; C 6.69 -0.50 2.90; C 6.12 0.75 3.23; C 4.72 0.68 2.96; C 4.43 -0.60 2.43; C 5.65 -1.35 2.42; Mo 6.36 11.72 1.18; C 5.38 10.03 2.55; C 6.26 10.74 3.40; C 5.82 12.09 3.49; C 4.64 12.21 2.69; C 4.36 10.93 2.12; Mo -0.12 0.54 1.39; C 0.23 0.36 3.76; C 1.48 0.25 3.10; C 1.76 1.49 2.46; C 0.67 2.36 2.70; C -0.27 1.67 3.52; Mo 0.25 6.66 1.05; C 1.16 8.10 2.65; C -0.21 7.90 3.00; C -0.38 6.52 3.34; C 0.89 5.88 3.22; C 1.82 6.87 2.82; Mo 10.29 9.15 1.07; C 10.52 8.00 3.12; C 10.50 9.40 3.40; C 9.23 9.90 2.98; C 8.47 8.81 2.44; C 9.27 7.65 2.54; Mo 6.15 5.17 0.93; C 5.11 4.01 2.73; C 6.31 4.55 3.26; C 6.24 5.96 3.19; C 4.98 6.30 2.63; C 4.28 5.08 2.35; Mo 10.10 3.08 0.83; C 11.49 3.68 2.63; C 10.67 2.58 3.04; C 9.33 3.01 3.04; C 9.32 4.38 2.65; C 10.65 4.79 2.37"}}, {"copies": 8, "per_nm²": 4.5, "mean_of_all_copies_eV": {"rev-vdW-DF2": 5.14, "r²SCAN+rVV10": 5.67, "optB88-vdW": 5.11, "RPBE": 6.88}, "in_rev-vdW-DF2": {"copies_by_their_bonds": {"Mo to 1 Mo and 4 Si": 4, "Mo to 1 Mo and 5 Si": 1, "Mo to 1 Mo and 3 Si": 1, "Mo to 2 Mo and 3 Si": 1, "Mo to 2 Si": 1}, "bonds_to_the_slab_Å": {"Mo–Mo": "2.80 to 3.44", "Mo–Si": "2.38 to 2.84"}, "to_the_nearest_other_copy_Å": "2.39 to 3.15", "contacts_of_bonding_length_between_copies": {"C–Mo": 1, "H–Mo": 1, "Mo–Mo": 4}, "mean_bader_charge_e": 0.11, "work_function_eV": 3.42, "largest_move_of_a_slab_atom_Å": 1.66, "structure_Å": "Mo 7.61 1.37 1.07; C 7.16 0.36 3.17; C 6.19 1.38 3.06; C 5.37 1.09 1.93; C 5.83 -0.12 1.35; C 6.96 -0.56 2.10; Mo 6.40 11.66 1.20; C 6.56 10.96 3.53; C 5.80 12.14 3.45; C 4.64 11.85 2.67; C 4.69 10.49 2.27; C 5.91 9.95 2.78; Mo 0.45 6.68 1.03; C 0.85 6.11 3.27; C -0.50 6.57 3.01; C -1.12 5.63 2.09; C -0.16 4.60 1.84; C 1.05 4.93 2.53; Mo 0.04 0.31 1.40; C 1.05 -0.45 3.35; C 2.08 0.18 2.61; C 1.77 1.58 2.54; C 0.55 1.80 3.22; C 0.10 0.54 3.73; Mo 10.49 8.96 1.27; C 10.36 7.60 3.29; C 9.84 8.89 3.59; C 8.74 9.13 2.74; C 8.56 8.00 1.90; C 9.59 7.06 2.23; Mo 5.99 5.55 0.86; C 6.19 4.73 3.06; C 6.35 6.13 3.15; C 5.11 6.74 2.80; C 4.19 5.70 2.53; C 4.84 4.46 2.68; Mo -0.55 8.89 2.47; C -1.08 9.14 4.80; C 0.34 8.98 4.64; C 0.83 10.11 3.95; C -0.28 10.98 3.69; C -1.44 10.38 4.21; Mo 9.64 2.97 1.55; C 8.76 2.96 3.88; C 9.77 1.99 3.76; C 10.99 2.65 3.46; C 10.71 4.04 3.40; C 9.32 4.23 3.62"}}, {"copies": 10, "per_nm²": 5.6, "mean_of_all_copies_eV": {"rev-vdW-DF2": 5.91, "r²SCAN+rVV10": 6.49, "optB88-vdW": 5.87, "RPBE": 7.66}, "in_rev-vdW-DF2": {"copies_by_their_bonds": {"Mo to 1 Mo and 4 Si": 6, "Mo to 2 Si": 2, "Mo to 1 Mo and 5 Si": 1, "Mo to 1 Si": 1}, "bonds_to_the_slab_Å": {"Mo–Mo": "2.97 to 3.31", "Mo–Si": "2.38 to 3.16"}, "to_the_nearest_other_copy_Å": "2.27 to 2.93", "contacts_of_bonding_length_between_copies": {"Mo–Mo": 6, "C–Mo": 7, "H–Mo": 2}, "mean_bader_charge_e": 0.1, "work_function_eV": 3.55, "largest_move_of_a_slab_atom_Å": 1.39, "structure_Å": "Mo 10.44 1.77 2.27; C 9.43 2.46 4.24; C 10.78 2.15 4.58; C 11.63 3.05 3.89; C 10.80 3.88 3.10; C 9.42 3.62 3.38; Mo 6.61 11.84 1.22; C 6.42 10.61 3.34; C 6.11 11.96 3.59; C 5.04 12.37 2.74; C 4.65 11.19 1.99; C 5.52 10.13 2.35; Mo 0.38 6.58 1.11; C 1.11 6.35 3.29; C -0.18 6.96 3.34; C -1.12 6.05 2.81; C -0.44 4.86 2.42; C 0.94 5.04 2.72; Mo 4.17 4.21 1.05; C 5.76 5.55 2.10; C 4.47 5.97 2.57; C 3.92 4.93 3.36; C 4.80 3.83 3.35; C 5.97 4.20 2.61; Mo 7.81 1.36 1.05; C 7.43 0.18 3.25; C 6.70 1.39 3.20; C 5.78 1.29 2.11; C 6.01 0.06 1.46; C 7.04 -0.62 2.16; Mo 10.20 9.00 1.05; C 10.21 7.93 3.04; C 9.24 8.98 3.07; C 8.20 8.62 2.16; C 8.33 7.23 1.83; C 9.61 6.75 2.40; Mo 7.94 5.52 3.36; C 8.61 5.23 5.55; C 8.74 6.61 5.25; C 7.45 7.13 4.92; C 6.52 6.06 5.03; C 7.23 4.87 5.41; Mo 2.23 8.23 1.39; C 1.59 8.90 5.43; C 2.89 8.28 5.52; C 3.56 8.49 4.34; C 2.67 9.19 3.42; C 1.47 9.49 4.19; Mo 1.50 -0.78 2.35; C 0.40 0.29 4.13; C 1.79 0.53 4.24; C 2.22 1.25 3.08; C 1.06 1.48 2.27; C -0.06 0.90 2.92; Mo -1.75 10.63 0.96; C -2.39 10.32 4.69; C -1.94 11.01 3.43; C -0.95 11.97 3.96; C -0.85 11.89 5.31; C -1.75 10.86 5.77"}}], "denser_layers": "The search stopped once further copies bound over 3.5 eV more weakly than a lone one on PET-MAD. ", "unevenness": "In rev-vdW-DF2 these counts lie above patches of a thinner and a denser layer: 4 (0.15 eV a cell), 5 (0.15 eV a cell). Either the copies gather into islands, or the denser layer rebuilds the face, or the cell or the search missed a lower arrangement.", "lower_structures": ["In rev-vdW-DF2, with 4 in the cell, a start in which one of the slab's atoms left its site ended 0.71 eV a cell lower, so that layer is at best metastable.", "In rev-vdW-DF2, with 10 in the cell, a start in which a copy broke up ended 3.03 eV a cell lower, so that layer is at best metastable."], "whether_the_methods_agree_on_further_copies": {"margin_eV": 0.05, "on_each_member's_sign": {"agree": 5, "disagree": 0}, "on_each_pair's_order": {"agree": 8, "disagree": 0, "too_close_to_tell": 2}}, "doubts": ["Some of these results are doubtful; see the notes after them."], "notes_on_the_results": {"doubts": ["With 6, 7, 8, 10 in the cell, atoms of the slab move by up to 1.7 Å, which the listed structures don't show. So those energies include a lifting of atoms or a rebuilding of the face, which wasn't searched for itself. They can lie several eV a cell above the lowest, so no further copy's energy is listed between such a row and the next."]}, "run_times": ["a search for a fragment's layers with the learned potential PET-MAD (210 atoms): 6,400 s on 16 vCPUs (AMD EPYC).", "anneals by molecular dynamics, and relaxations with a learned potential, and not DFT, 9 runs (111 to 210 atoms): 96 to 147 s each on one shared H100.", "relaxations with a learned potential, and not DFT, 9 runs (111 to 210 atoms): 1 to 5 s each on one shared H100.", "rev-vdW-DF2 relaxation of a slab in our DFT code, 43 runs (100 to 210 atoms): 80 to 9,726 s each on 16 vCPUs (AMD EPYC, Intel Xeon).", "rev-vdW-DF2 single point on a slab in our DFT code, with a search for lower electronic states, 11 runs (100 to 210 atoms): 29 to 975 s each on 16 vCPUs (AMD EPYC, Intel Xeon).", "r²SCAN+rVV10 single point on a slab in our DFT code, with a search for lower electronic states, 10 runs (100 to 210 atoms): 117 to 1,269 s each on 16 vCPUs (AMD EPYC, Intel Xeon).", "optB88-vdW single point on a slab in our DFT code, with a search for lower electronic states, 10 runs (100 to 210 atoms): 38 to 236 s each on 16 vCPUs (AMD EPYC, Intel Xeon).", "RPBE single point on a slab in our DFT code, with a search for lower electronic states, 10 runs (100 to 210 atoms): 41 to 324 s each on 16 vCPUs (AMD EPYC, Intel Xeon)."]}